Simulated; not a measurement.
{"formula": "Co2As", "space_group": "Fm-3m", "property": "plasma frequency and Fermi velocity", "method": {"name": "r²SCAN", "program": "The DFT code and BoltzTraP2 26.3.1", "known_error": "In our tests on 28 metals, its plasma frequencies missed the measured ones by 13% in the median and were mostly too high, most of all in the magnets Fe and FeSn, at 1.7 and 2.6 times the measured."}, "notes": ["BoltzTraP2 interpolated the bands from 165 irreducible k-points. The sums over the Fermi surface are at 300 K, without spin–orbit coupling. The plasma frequency is Drude's, unscreened. All electrons are taken to have one mean free path λ, which isn't calculated. Correlations that make electrons heavier are left out.", "The remaining notes are on the crystal's structure and ground state.", "r²SCAN puts the magnetic metals Cr, Fe and Co too low in energy beside many of their compounds, so one that has been made can seem unstable, most of all where that element is among its competing phases."], "caution": "The crystal's structure or ground state is in some doubt; see the notes after the results.", "structure": {"cell": {"a": 5.328}, "sites": [["Co", "8c", 0.25, 0.25, 0.25], ["As", "4a", 0, 0, 0]], "relaxed_in": "r²SCAN", "starting_structure": "a calculated one from the Alexandria database"}, "values": {"plasma_frequency_eV": 5.43, "rms_fermi_velocity_1e5_m_per_s": 5.29, "resistivity_times_mean_free_path_1e-16_ohm_m2": 8.92}, "ground_state": {"method": "r²SCAN", "program": "dft", "energy_above_hull_meV_per_atom": 156, "magnetic_order": "none"}, "notes_on_the_results": {"notes": ["On their own k-mesh, these sums have 0.51 states per eV and atom at the Fermi level.", "The remaining notes are on the crystal's structure and ground state.", "Another structure of this formula, one built by analogy with a form of Co₂P, in space group Pnma, lies 28 meV per atom below the crystal.", "Another structure of this formula, a measured one (COD 1008517) in space group P-62m, lies 23 meV per atom below the crystal."]}, "run_times": {"this_property": ["r²SCAN single point with band energies, 3 runs (3 atoms, 11×11×11 k-mesh): from 4 s (bands at 72 k-points) to 10 s (bands at 320 k-points) on 4 vCPUs, summing to 20 s.", "BoltzTraP2, band interpolation and Boltzmann transport, 2 runs (3 atoms, 7 bands): 12 s (72 irreducible k-points) and 12 s (165 irreducible k-points) on 4 vCPUs (Intel Xeon).", "Together these used 2.9 vCPU-minutes."]}}